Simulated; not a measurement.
{"what": "Modifying a surface, as before an etch: H replaced by I, on 4H-SiC(0001), with one H on each top Si atom", "coverage": "6 exchanges in the cell, which is 6.1 per nm², or 1/2 for each (1×1) cell of the unreconstructed face", "series": "The coverage changes, through 1, 3, 6, 9 and 12 in the cell.", "method": "Plane-wave PAW DFT in our DFT code, with a smooth cutoff centred on 570 eV, a Γ-centred 3×3 mesh, a dipole correction, and Gaussian smearing of 0.02 eV, extrapolated to zero. Slabs and gases were relaxed in r²SCAN+rVV10. RPBE, rev-vdW-DF2 and HSE06 are single points on the r²SCAN+rVV10 structures and lattice, and of those only rev-vdW-DF2 has dispersion. The cell keeps the untreated lattice, so a modified layer can be strained. Energies have no zero-point, thermal or spin–orbit terms, and none is a barrier. Each slab's energy had a search for lower electronic states, spin-polarised ones included (a lighter one in HSE06). Each gas is the lowest of a few shapes, in each functional's own lowest spin, which needn't be the measured ground state.", "starting_surface": "C₄₈H₂₄Si₄₈, over 98.3 Å². The slab was cut from the bulk crystal, with 4 bilayers and an H-capped back. The lowest bilayer and its H are held. It ends on a hexagonally stacked bilayer, which is one of this polytype's two sorts of terrace.", "search": "Basin hopping with short anneals, on the learned potentials PET-MAD-XS and PET-MAD-S (1.6), which have no spin, tried 10,846 structures, with the added atoms on the surface, in its bonds and beneath it. The lowest structures at a lower coverage (repeated at other sites) and with other added elements were also tried here, first on a learned potential. The surface's own atoms could move, but none was added or lost beyond the exchange, which fixes only the net composition. A structure didn't count if a molecule had come off (but for a hydride that hydrogen bonds hold), if two like added atoms had bonded, if one lay among the held atoms, or if it stood over 6 Å above the starting top. DFT calculated 15 of them and relaxed 5, with PET-MAD-S choosing the optimiser's steps. The lowest in this cell needn't be the real surface's form, nor one that it can reach.", "known_errors": "This kind's check against measurements passed for structures, and missed for energies and levels. In r²SCAN+rVV10, 25 bond lengths of adatoms on metals, Si and Ge were off by a mean 1.3% (0.03 Å), and the commonest site was right in all 30 layers, though for I on Ni(100) the lowest structure was a rebuilt one, and not the measured overlayer. It overbound H, O, Cl and I on metals by a mean 12% of the bond to the free atom (0.41 eV in 14 cases, against a mark of 8%), and by 28% in the four with a halogen. On those 14, rev-vdW-DF2 erred by 12% and RPBE by 5%. They take the lowest calculated coverage, which can be below the measured one. In r²SCAN+rVV10, eight changes of a work function, ionisation energy or electron affinity were off by a mean 38% (0.51 eV, against a mark of 25%), and 11 of 12 measured signs were right. The largest error was 87% (2.6 eV), for O on diamond, where the search found a rebuilt layer that the real surface needn't have. No binding energy was checked on a semiconductor. Against nine measured enthalpies of reactions among main-group gases, the bare electronic energies were off by a mean 2% (0.16 eV) in r²SCAN+rVV10, 8% in RPBE, 5% in rev-vdW-DF2 and 2% in HSE06. Against four of tungsten's fluorides, which also lack spin–orbit coupling, r²SCAN+rVV10 overbound by a mean 7% (0.9 eV). Removal energies haven't been checked against measurements, and aren't etch rates. They can jump by several eV between coverages, with how well the hole heals. Of about 1,600 whose remaining atoms another calculation also reached, a fifth were over 10% lower with the rest in its lowest known form. RPBE's removal energies can be far below the others'. In one test each on Si, TiN and HfO₂, relaxing the slabs in RPBE at its own volume raised them by 1, 5 and 19% (up to 0.65 eV), which closed under a fifth of that difference. A second search, twice as hard and from another seed, ended over 0.05 eV a cell above or below the first in 3 of 78 plain overlayers, and in 33 of 76 rebuilt layers. Those 33 differed by a median 3% of the mean reaction energy (0.04 eV), and four by over 10%. On the same structures and one k-point, VASP differed from our DFT code by a mean 0.7% in both 173 reaction energies (0.01 eV) and 100 removal energies (0.03 eV).", "lowest_structure_in_r²SCAN+rVV10": "The added atoms lie on the surface, and break none of its back bonds.", "reaction_energies_eV (negative is downhill)": [{"reaction": "H(surface) + HI(g) → I(surface) + H₂(g)", "mean_from_the_starting_surface": {"r²SCAN+rVV10": -0.43, "RPBE": 0.08, "rev-vdW-DF2": -0.43, "HSE06": -0.12}, "methods_on_its_sign": "they disagree, though the two with dispersion agree", "mean_from_3_to_6_in_the_cell": {"r²SCAN+rVV10": -0.02, "RPBE": 0.55, "rev-vdW-DF2": -0.04, "HSE06": 0.31}}, {"reaction": "H(surface) + 1/2 I₂(g) → I(surface) + 1/2 H₂(g)", "mean_from_the_starting_surface": {"r²SCAN+rVV10": -0.48, "RPBE": 0.05, "rev-vdW-DF2": -0.44, "HSE06": -0.19}, "methods_on_its_sign": "they disagree, though the two with dispersion agree"}], "taking_off_an_atom": {"about": "The energy to take one atom of the surface into the gas, alone or with ligands from within 5 Å. PET-MAD-S ranked up to 12 unlike atoms that have enough within that reach, mostly with only their own and the nearest others, and DFT relaxed what the easiest of those left behind. That had no further search, so each value is an upper bound on its reaction's energy in this cell. A lone atom was taken from a modified site. Bonds and moves are net changes, since a like atom can drop into the hole. Only these products were tried.", "from_this_surface": [{"leaves_as": "SiI(g)", "its_unpaired_electrons_in_r²SCAN+rVV10": 1, "energy_eV": {"r²SCAN+rVV10": 6.74, "RPBE": 5.01, "rev-vdW-DF2": 6.46, "HSE06": 6.3}, "methods_on_the_sign": "they agree", "bonds_cut": {"C–Si": 3, "Si–H": 1, "Si–I": 1}, "net_bonds_gained_by_the_rest": {"C–H": 1}, "its_ligands": "It had none of its 1 ligand, and took 1 from other atoms.", "atoms_tried": 3, "largest_move_of_the_rest_Å": 1.85}, {"leaves_as": "SiI₄(g)", "its_unpaired_electrons_in_r²SCAN+rVV10": 0, "energy_eV": {"r²SCAN+rVV10": 7.44, "RPBE": 4.37, "rev-vdW-DF2": 7.29, "HSE06": 6.29}, "methods_on_the_sign": "they agree", "bonds_cut": {"C–Si": 3, "Si–H": 1, "Si–I": 4}, "net_bonds_gained_by_the_rest": {"C–H": 1}, "its_ligands": "It had none of its 4 ligands, and took 4 from other atoms.", "atoms_tried": 2, "largest_move_of_the_rest_Å": 1.89}, {"leaves_as": "CI₄(g)", "its_unpaired_electrons_in_r²SCAN+rVV10": 0, "energy_eV": {"r²SCAN+rVV10": 12.61, "RPBE": 8.99, "rev-vdW-DF2": 11.71, "HSE06": 11.49}, "methods_on_the_sign": "they agree", "bonds_cut": {"C–Si": 4, "Si–I": 4}, "net_bonds_gained_by_the_rest": {"Si–Si": 3}, "its_ligands": "It had none of its 4 ligands, and took 4 from other atoms.", "atoms_tried": 1, "largest_move_of_the_rest_Å": 0.81}], "from_the_starting_surface": [{"leaves_as": "SiH(g)", "its_unpaired_electrons_in_r²SCAN+rVV10": 1, "energy_eV": {"r²SCAN+rVV10": 8.94, "RPBE": 7.86, "rev-vdW-DF2": 8.6, "HSE06": 8.72}, "methods_on_the_sign": "they agree", "bonds_cut": {"C–Si": 3, "Si–H": 2}, "net_bonds_gained_by_the_rest": {"C–H": 1}, "its_ligands": "It had 1 of its 1 ligand, but by the net change it left 1 of those behind, and took 1 from other atoms.", "atoms_tried": 1, "largest_move_of_the_rest_Å": 1.93}]}, "the_modified_layer": {"about": "All in r²SCAN+rVV10, as means over each group. For the surface's own atoms, two numbers are the values before and after the modification. Bonds are judged by distance. A back bond joins two of the starting surface's atoms, other than H and terminal groups, and counts as broken once it's 25% longer or another atom has gone into it. ICOHP (more negative for a stronger covalent bond, and not a bond energy) and the bond order ICOBI come from our DFT code's own, still provisional projection, and compare only between bonds of the same elements. Bader's charges are left out where their basins are in doubt. Löwdin's depend on the projection, and show only trends.", "added_atoms": [{"atoms": "6 I, bonded to 1 Si", "height_over_those_Å": 2.45, "Bader_charge_e": -0.54, "Löwdin_charge_e": -0.07, "I–Si": {"length_Å": 2.483, "ICOHP_eV": -5.42, "ICOBI": 0.91}}], "lowest_and_highest_added_atom_over_the_starting_top_Å": [0.98, 0.98], "mean_distance_to_the_nearest_like_added_atom_Å": {"I": 3.54}, "the_surface's_atoms": [{"atoms": "6 Si, bonded to 1 I of the added atoms", "rise_Å": 0.02, "Bader_charge_e": [2.87, 2.7], "change_of_Löwdin_charge_e": -0.01, "back_bonds_an_atom": {"before": 3.0, "kept": 3.0}, "kept_back_bonds": {"to": "C", "length_Å": [1.879, 1.88], "ICOHP_eV": [-7.02, -7.04], "ICOBI": [0.842, 0.833]}}], "broken_back_bonds_in_the_cell": 0}, "levels_eV": {"about": "The edges are the highest filled and lowest empty levels on the mesh, from the vacuum over the top face. The whole slab's are often states of its untreated back, so the upper half's take only levels with a third or more of their weight above about the starting slab's middle, and can jump by 1 eV or more as a level crosses that share. They are a thin slab's, which may be surface states, and aren't the bulk's ionisation energy or electron affinity.", "edges": {"r²SCAN+rVV10": {"before": {"whole_slab": [-6.13, -3.29], "upper_half": [-6.39, -3.29]}, "after": {"whole_slab": [-5.29, -3.64], "upper_half": [-5.29, -3.64]}}, "HSE06": {"before": {"whole_slab": [-6.5, -3.08], "upper_half": [-6.76, -3.08]}, "after": {"whole_slab": [-5.63, -3.47], "upper_half": [-5.63, -3.47]}}}, "rise_of_the_vacuum_level_over_the_held_atoms'_potential": {"r²SCAN+rVV10": 0.28, "RPBE": 0.18, "rev-vdW-DF2": 0.2, "HSE06": 0.32}}, "other_structures": {"others_that_r²SCAN+rVV10_relaxed_to_within_0.01_to_0.2_eV_a_cell": 2, "some_with_other_sites_or_bonds (which needn't be the next lowest)": [{"r²SCAN+rVV10_energy_above_this_one_eV_a_cell": 2.01, "added_atoms": "6 I bonded to 1 Si. Broken bonds of the surface's own: 1. New ones: 1."}]}, "structure": {"about": "Relaxed in r²SCAN+rVV10, in Cartesian Å, and without its 78 deepest atoms.", "cell": [[10.652, 0.0, 0.0], [-5.326, 9.225, 0.0], [0.0, 0.0, 30.0]], "added": ["I 0.41 3.32 13.74", "I -4.92 8.98 13.74", "I 4.91 3.31 13.74", "I -2.66 5.09 13.74", "I 2.67 7.21 13.74", "I -0.42 8.99 13.74"], "others": ["H 7.99 1.54 12.86", "H 2.63 1.54 12.72", "H 5.34 6.12 12.72", "H 0.02 6.18 12.72", "H -2.66 7.69 12.67", "H 2.66 4.61 12.67", "Si 7.99 1.54 11.37", "Si 2.66 7.64 11.30", "Si -2.67 4.66 11.30", "Si -5.28 9.20 11.30", "Si -0.04 9.20 11.30", "Si 5.28 3.10 11.30", "Si 0.04 3.10 11.30", "Si 2.66 1.54 11.25", "Si 5.33 6.15 11.25", "Si 0.00 6.15 11.25", "Si -2.66 7.69 11.21", "Si 2.66 4.61 11.21", "C 1.77 9.21 10.75", "C 7.09 3.09 10.75", "C -0.87 1.54 10.75", "C -0.89 4.60 10.67", "C 4.43 7.70 10.67", "C 4.45 1.54 10.67", "C -0.89 7.68 10.61", "C 1.78 0.00 10.61", "C 1.78 3.07 10.61", "C 1.77 6.15 10.61", "C 4.44 4.62 10.61", "C 7.09 6.15 10.61", "Si 1.77 9.22 8.81", "Si 7.10 3.08 8.81", "Si -0.88 1.54 8.81", "Si -0.89 4.61 8.77", "Si 4.43 7.69 8.77", "Si 4.44 1.54 8.77"]}, "beyond_DFT": {"method": "The RPA is exact exchange and the random-phase approximation's correlation on PBEsol's orbitals, in our DFT code, as single points without spin on the r²SCAN+rVV10 structures, and rSE adds renormalised single excitations. The slabs have one shifted k-point, or 2×2 where that needed a large correction, and 10 Å or more of vacuum, and the response a cutoff of 200 eV, with our DFT code's own corrections for the mesh and that cutoff. A 2×2 mesh moved three such energies by at most 2%, and six with large corrections by 1 to 22% (about 0.02 eV at most). 400 eV moved three on Si(100) by about 1%. These values haven't been checked against measurements.", "k_mesh": "1×1", "reaction": "H(surface) + HI(g) → I(surface) + H₂(g)", "mean_from_the_starting_surface_eV": {"RPA": -0.44, "RPA+rSE": -0.52}}, "run_times": ["r²SCAN+rVV10 relaxation of the starting surface in our DFT code, with other functionals' single points (120 atoms): 1,669 s on 16 vCPUs (Intel Xeon).", "r²SCAN+rVV10 relaxations of a gas in our DFT code, with other functionals' single points, 7 runs (2 to 5 atoms): 29 to 686 s each on 8 vCPUs (AMD EPYC, AMD EPYC 9755).", "relaxations with the treatment undone, on the learned potential PET-MAD-S (1.6): 142 s on 16 vCPUs (Intel Xeon).", "r²SCAN+rVV10 relaxations of the surfaces that products leave behind, in our DFT code, with other functionals' single points, 4 runs (115 to 118 atoms): 731 to 7,332 s each on 16 vCPUs (AMD EPYC, AMD EPYC 9755, Intel Xeon).", "HSE06 single points in our DFT code, from r²SCAN+rVV10's states (120 atoms): 1,717 s on 32 vCPUs (Intel Xeon).", "HSE06 single points in our DFT code, from r²SCAN+rVV10's states, 3 runs (118 to 120 atoms): 40 to 108 s each on one H100.", "basin hopping on the learned potentials PET-MAD-XS and PET-MAD-S (1.6), 2 runs (120 atoms): 1,426 to 3,483 s each on 16 vCPUs (AMD EPYC, Intel Xeon).", "r²SCAN+rVV10 relaxations of a coverage's candidates in our DFT code, with other functionals' single points (120 atoms): 2,218 s on 16 vCPUs (Intel Xeon).", "relaxations with a learned potential, and not DFT, 2 runs (120 atoms): 1 s each on one shared H100.", "the RPA on PBEsol's orbitals, in our DFT code, 3 runs (2 to 120 atoms): 11 to 37 s each on one H100.", "the RPA on PBEsol's orbitals, in our DFT code (2 atoms): 12 s on one H200."]}